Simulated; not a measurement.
{"formula": "Mg2Rh5SnP2", "space_group": "P4/mbm", "property": "plasma frequency and Fermi velocity", "method": {"name": "r²SCAN", "program": "The DFT code and BoltzTraP2 26.3.1", "known_error": "In our tests on 28 metals, its plasma frequencies missed the measured ones by 13% in the median and were mostly too high, most of all in the magnets Fe and FeSn, at 1.7 and 2.6 times the measured."}, "notes": ["BoltzTraP2 interpolated the bands from 190 irreducible k-points. The sums over the Fermi surface are at 300 K, without spin–orbit coupling. The plasma frequency is Drude's, unscreened. All electrons are taken to have one mean free path λ, which isn't calculated. Correlations that make electrons heavier are left out."], "values": {"plasma_frequency_eV": 4.18, "rms_fermi_velocity_1e5_m_per_s": 5.37, "resistivity_times_mean_free_path_1e-16_ohm_m2": 17.1, "lowest_plasma_frequency_eV": 2.52, "highest_plasma_frequency_eV": 6.31, "resistivity_times_mean_free_path_along_best_axis_1e-16_ohm_m2": 8.03, "resistivity_times_mean_free_path_along_worst_axis_1e-16_ohm_m2": 39.4}, "structure": {"cell": {"a": 9.407, "c": 3.412}, "sites": [["Mg", "4g", 0.1726, 0.6726, 0], ["Rh", "2c", 0, 0.5, 0.5], ["Rh", "8j", 0.0738, 0.2155, 0.5], ["Sn", "2a", 0, 0, 0], ["P", "4g", 0.3736, 0.8736, 0]], "relaxed_in": "r²SCAN", "starting_structure": "a calculated one from the Alexandria database"}, "ground_state": {"method": "r²SCAN", "program": "dft", "energy_above_hull_meV_per_atom": 55, "magnetic_order": "none"}, "notes_on_the_results": {"notes": ["The plasma frequency is 2.52 eV in the ab plane and 6.31 along c, with a root mean square of 4.18. On their own k-mesh, these sums have 0.35 states per eV and atom at the Fermi level.", "The resistivity times λ is 39.4 × 10⁻¹⁶ Ω m² in the ab plane and 8.03 along c, with a harmonic mean of 17.1."]}, "run_times": {"this_property": ["r²SCAN single point with band energies, 5 runs (20 atoms, 144 k-points): from 21 s (bands at 40 k-points) to 92 s (bands at 320 k-points) on 16 vCPUs, summing to 4.5 min.", "BoltzTraP2, band interpolation and Boltzmann transport, 3 runs (20 atoms, 10 bands): from 4 s (190 irreducible k-points) to 7 s (84 irreducible k-points) on 4 vCPUs (Intel Xeon), summing to 17 s.", "Together these used 74 vCPU-minutes."]}}